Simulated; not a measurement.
{"material": "amorphous SiO₂/largely crystalline HfO₂ with an oxide layer of 50% Dy and 50% Ra", "family": "dipole layers between amorphous silica and largely crystalline hafnia", "design": {"dopant": "Dy", "codopant": "Ra", "share": 50}, "added_cations_1e14_per_cm2": {"Dy": 3.63, "Ra": 3.63}, "method": "Learned potentials made this structure. NEP89 quenched the two films, and PET-MAD relaxed them, and then, with every mass set to 25 u, melted the middle of the stack at 5000 K, held it at 3200 K for 4.5 ps, cooled it to 1400 K in 9 ps and then to 100 K, and relaxed it. r²SCAN in our DFT code at 500 eV (PAW, Γ point, dipole correction) then relaxed it for up to 12 steps, towards 0.12 eV/Å. Atoms tagged 0 stayed where the potentials put them, and those tagged 2 moved as one body. The undoped stacks' and crystalline oxides' values were calculated beforehand in our DFT code, with the same PAW files. A threshold shift is the vacuum step of a blank, which is the same stack with a layer of HfO₂, less this stack's. The learned potential is poor for open 4f shells, so it melted Y in place of Dy, and only the DFT relaxation tells the two apart. There Dy is trivalent, with its 4f electrons held in the core, so their levels are left out of the gap.", "check_against_measurements": "This method missed its check: for six elements, differences between mean shifts were 0.32 V off, where 0.25 was allowed and predicting no change gives 0.44. That supports a large change's direction, and not its size. The other quantities are unchecked. Measured with Dy alone, in other stacks: about −0.25 V from a 1 nm cap, of which an unknown share reached the interface (Van Elshocht et al., Journal of Vacuum Science and Technology B 27, 209, 2009). No measured shift was compared for Ra.", "limits": "There is no silicon channel, gate metal or fixed charge, and the layer was put at the interface by hand. The potentials have no explicit long-range electrostatics. PET-MAD's energies favour large dipoles more than r²SCAN's do, so it probably exaggerates differences between layers. The slab's free faces can set its gap. The melt's height is fixed by an assumed volume for each oxide, which the added thickness mostly repeats.", "note": "This is one small glass. Its step scatters from glass to glass by 0.6 to 1.2 V, depending on the layer, so only the mean of many is a prediction. A state's shares are as our DFT code divides it among the atoms, and another division would give other shares.", "caution": "Some of these results are doubtful; see the notes after them.", "zero_of_the_shifts": "The blank only adds HfO₂ to HfO₂, which should shift nothing, yet its vacuum step lies 0.26 ± 0.05 V from that of the stack with no layer, for an unknown cause. So the zero of these shifts is unsure by about that much, and those from the blank were mostly more negative than the measured ones.", "threshold_shift_of_all_cells_V": {"mean": -0.805, "standard_error": 0.084, "cells": 126, "mean_from_the_stack_with_no_layer": -0.534}, "r2SCAN": {"vacuum_step_hafnia_less_silica_eV": -1.559, "slab_gap_eV": 3.577, "highest_filled_state_shares": {"Si": 0.05, "O": 0.94, "Hf": 0.0, "Dy": 0.01, "Ra": 0.0}, "lowest_empty_state_shares": {"Si": 0.02, "O": 0.6, "Hf": 0.07, "Dy": 0.07, "Ra": 0.24}, "threshold_shift_V": 0.08, "largest_force_left_eV_per_angstrom": 2.056, "dopants": {"Dy": {"effective_coordination_number": 4.61, "oxygen_bond_angstrom": 2.245, "share_of_its_oxygens_on_Si": 0.72, "share_of_its_oxygens_on_Hf": 0.28}, "Ra": {"effective_coordination_number": 5.38, "oxygen_bond_angstrom": 2.715, "share_of_its_oxygens_on_Si": 0.5, "share_of_its_oxygens_on_Hf": 0.5}}, "Si_O_Si_bridges": 42, "oxygens_on_one_Si": 12, "O_O_bonds": 0}, "structure_from_the_learned_potentials": {"cell_angstrom": [10.5, 10.5, 30.0], "elements": "Si O Si O O O O O O Si O O Si O O O Si O O O Si O O O Si O O O O O Si O Si Si Si Si Si Si O O O O O Si Si O O O Si O O Si O Si Si O O Si O Si O O O O Si O O O O O Si O O Hf O O O O O O O O Hf Hf O Hf O O Hf O O O O O O O O O Hf Hf Hf Hf Hf Hf Hf O Hf O O O O O Hf Hf Hf Hf O O O Hf O O O Hf O O O Hf O O O O O Hf Hf O O O O Hf O Hf O O O O Dy O O O Ra O Dy Dy O O O Dy Ra Ra O Ra", "tags": "001010011000010001111111000001010000111000110110110101100110010001101110211221221112112121212112221212111221111211212211222211222212122112121221111111111111111111", "positions_angstrom": [[4.132, 8.754, 6.192], [2.688, 8.373, 5.49], [8.498, 2.051, 14.126], [7.721, 10.191, 6.553], [8.834, 2.279, 15.686], [3.812, 10.216, 6.8], [1.936, 1.716, 6.31], [3.826, 3.632, 10.31], [6.397, 7.169, 12.315], [5.612, 3.394, 6.904], [0.353, 2.418, 8.4], [10.269, 0.332, 6.906], [8.254, 7.881, 8.727], [9.528, 3.398, 10.407], [8.756, 3.938, 8.162], [3.432, 5.638, 8.61], [9.342, 2.672, 8.993], [1.966, 1.761, 11.1], [7.844, 7.283, 10.168], [6.096, 2.464, 11.084], [3.367, 7.664, 11.804], [5.922, 4.992, 10.956], [0.975, 4.654, 13.21], [1.548, 5.942, 10.158], [0.407, 1.832, 6.862], [3.043, 1.366, 8.58], [9.001, 9.326, 8.71], [4.945, 4.82, 6.48], [0.233, 7.231, 5.811], [8.826, 0.455, 13.834], [9.237, 6.753, 6.25], [3.52, 7.753, 10.194], [8.638, 3.799, 6.535], [2.546, 6.866, 9.235], [3.883, 5.871, 7.055], [1.753, 7.31, 6.337], [9.432, 9.563, 13.206], [5.686, 2.161, 12.635], [4.069, 0.223, 10.559], [9.83, 2.774, 6.034], [2.514, 5.866, 6.16], [5.71, 3.415, 8.508], [0.083, 9.961, 12.18], [0.818, 8.948, 11.119], [7.04, 8.724, 6.334], [4.379, 2.961, 13.139], [10.334, 7.89, 10.496], [8.46, 1.379, 8.516], [5.38, 3.624, 10.118], [9.367, 3.079, 13.258], [4.424, 7.41, 7.08], [7.204, 8.187, 11.368], [5.634, 8.903, 5.53], [5.568, 5.737, 12.355], [9.868, 4.624, 13.408], [9.16, 6.843, 7.873], [8.917, 5.226, 5.822], [2.603, 0.756, 10.047], [4.278, 8.836, 12.479], [3.354, 1.25, 7.011], [6.888, 8.104, 7.855], [8.214, 8.774, 12.461], [7.098, 3.296, 6.238], [4.581, 2.198, 6.5], [8.854, 0.055, 7.666], [1.653, 9.892, 10.075], [6.909, 2.332, 13.759], [1.863, 7.658, 7.957], [6.111, 5.283, 13.797], [3.941, 6.218, 12.391], [5.001, 10.023, 11.61], [8.114, 7.74, 5.587], [9.114, 1.505, 24.456], [6.648, 1.511, 18.859], [7.998, 4.954, 20.775], [6.305, 1.502, 24.506], [9.115, 5.007, 24.453], [8.051, 8.547, 20.897], [1.375, 3.254, 22.694], [3.87, 8.503, 24.457], [7.98, 10.184, 18.872], [10.488, 5.118, 20.191], [1.592, 8.701, 18.842], [10.409, 10.252, 24.083], [5.541, 3.384, 18.728], [4.195, 3.31, 20.35], [3.865, 1.51, 24.452], [5.253, 5.063, 20.559], [7.742, 1.504, 22.983], [5.291, 8.458, 20.763], [3.906, 6.753, 22.497], [0.249, 10.476, 18.811], [9.12, 8.505, 24.456], [2.795, 10.405, 18.803], [2.786, 3.21, 18.811], [3.862, 5.007, 24.458], [6.304, 5.003, 24.507], [3.9, 3.26, 22.497], [6.734, 5.09, 19.022], [5.159, 6.754, 24.083], [6.679, 8.449, 19.335], [2.493, 5.005, 22.981], [9.347, 3.19, 20.361], [9.299, 6.741, 20.448], [4.032, 6.741, 20.352], [6.625, 3.254, 22.693], [10.412, 6.754, 24.078], [8.091, 3.164, 18.779], [5.458, 9.966, 18.713], [8.038, 1.485, 20.766], [0.064, 1.535, 20.762], [9.151, 3.253, 22.499], [1.54, 4.872, 18.925], [1.493, 1.534, 19.325], [7.742, 5.004, 22.982], [4.155, 10.215, 20.366], [9.154, 10.252, 22.499], [1.055, 5.004, 24.504], [5.255, 1.479, 20.376], [9.356, 10.306, 20.38], [1.054, 1.503, 24.51], [6.311, 8.505, 24.508], [6.628, 10.253, 22.691], [5.154, 3.254, 24.081], [7.159, 8.369, 15.623], [1.197, 8.588, 16.956], [6.63, 6.755, 22.696], [5.162, 10.252, 24.081], [1.378, 10.254, 22.694], [3.904, 10.251, 22.5], [0.662, 5.27, 17.208], [9.154, 6.755, 22.496], [6.286, 1.36, 16.935], [2.497, 8.505, 22.983], [2.491, 1.504, 22.983], [2.785, 1.513, 20.871], [2.746, 4.978, 20.788], [1.381, 6.756, 22.689], [9.407, 5.226, 14.898], [10.405, 3.253, 24.083], [10.48, 8.309, 20.031], [7.746, 8.504, 22.984], [1.061, 8.502, 24.506], [5.481, 6.829, 18.764], [9.826, 8.475, 14.337], [2.525, 6.748, 18.856], [7.832, 6.864, 14.284], [5.477, 0.527, 12.788], [7.266, 4.973, 17.043], [6.265, 9.357, 10.817], [9.312, 9.963, 16.539], [2.764, 8.56, 20.748], [2.515, 3.605, 11.879], [9.266, 4.056, 16.913], [8.059, 6.865, 18.913], [0.215, 3.053, 18.689], [1.85, 8.071, 12.177], [9.926, 5.665, 10.352], [5.139, 9.772, 15.917], [5.398, 3.639, 15.849], [9.15, 5.709, 12.432], [1.351, 6.791, 15.106]]}, "structure_after_r2SCAN": {"cell_angstrom": [10.5, 10.5, 30.0], "elements": "Si O Si O O O O O O Si O O Si O O O Si O O O Si O O O Si O O O O O Si O Si Si Si Si Si Si O O O O O Si Si O O O Si O O Si O Si Si O O Si O Si O O O O Si O O O O O Si O O Hf O O O O O O O O Hf Hf O Hf O O Hf O O O O O O O O O Hf Hf Hf Hf Hf Hf Hf O Hf O O O O O Hf Hf Hf Hf O O O Hf O O O Hf O O O Hf O O O O O Hf Hf O O O O Hf O Hf O O O O Dy O O O Ra O Dy Dy O O O Dy Ra Ra O Ra", "tags": "001010011000010001111111000001010000111000110110110101100110010001101110211221221112112121212112221212111221111211212211222211222212122112121221111111111111111111", "positions_angstrom": [[4.132, 8.754, 6.192], [2.688, 8.373, 5.49], [8.332, 2.011, 13.983], [7.721, 10.191, 6.553], [8.841, 2.16, 15.514], [3.812, 10.216, 6.8], [1.936, 1.716, 6.31], [3.796, 3.622, 10.222], [6.411, 7.252, 12.388], [5.612, 3.394, 6.904], [0.353, 2.418, 8.4], [10.269, 0.332, 6.906], [8.254, 7.881, 8.727], [9.543, 3.371, 10.401], [8.756, 3.938, 8.162], [3.432, 5.638, 8.61], [9.342, 2.672, 8.993], [1.779, 1.819, 10.988], [7.746, 7.212, 10.101], [6.06, 2.495, 11.033], [3.318, 7.691, 11.768], [5.846, 5.03, 10.992], [0.6, 4.776, 12.697], [1.582, 5.934, 10.177], [0.407, 1.832, 6.862], [3.043, 1.366, 8.58], [9.001, 9.326, 8.71], [4.945, 4.82, 6.48], [0.233, 7.231, 5.811], [8.571, 0.421, 13.662], [9.237, 6.753, 6.25], [3.487, 7.803, 10.167], [8.638, 3.799, 6.535], [2.546, 6.866, 9.235], [3.883, 5.871, 7.055], [1.753, 7.31, 6.337], [9.104, 9.519, 12.984], [5.592, 2.124, 12.536], [3.891, 0.302, 10.658], [9.83, 2.774, 6.034], [2.514, 5.866, 6.16], [5.71, 3.415, 8.508], [0.05, 9.842, 12.318], [0.731, 8.934, 11.124], [7.04, 8.724, 6.334], [4.218, 2.834, 13.002], [10.246, 7.875, 10.501], [8.46, 1.379, 8.516], [5.351, 3.669, 10.101], [9.221, 3.001, 13.104], [4.424, 7.41, 7.08], [7.047, 8.166, 11.224], [5.634, 8.903, 5.53], [5.552, 5.837, 12.369], [9.536, 4.598, 13.106], [9.16, 6.843, 7.873], [8.917, 5.226, 5.822], [2.476, 0.78, 10.019], [4.16, 8.884, 12.512], [3.354, 1.25, 7.011], [6.888, 8.104, 7.855], [8.044, 9.252, 11.804], [7.098, 3.296, 6.238], [4.581, 2.198, 6.5], [8.854, 0.055, 7.666], [1.54, 9.903, 10.081], [6.754, 2.394, 13.695], [1.863, 7.658, 7.957], [5.856, 5.383, 13.883], [3.904, 6.277, 12.363], [4.895, 9.98, 11.525], [8.114, 7.74, 5.587], [9.136, 1.421, 23.952], [6.633, 1.405, 18.364], [8.027, 4.871, 20.331], [6.327, 1.419, 24.002], [9.137, 4.923, 23.95], [8.014, 8.443, 20.3], [1.397, 3.17, 22.19], [3.892, 8.42, 23.953], [8.027, 10.192, 18.367], [10.499, 5.046, 19.673], [1.629, 8.615, 18.387], [10.431, 10.168, 23.579], [5.549, 3.312, 18.28], [4.207, 3.22, 19.874], [3.887, 1.426, 23.948], [5.299, 4.967, 20.131], [7.764, 1.421, 22.479], [5.357, 8.339, 20.039], [3.928, 6.669, 21.993], [0.301, 10.371, 18.394], [9.143, 8.422, 23.952], [2.846, 10.316, 18.316], [2.813, 3.113, 18.301], [3.884, 4.924, 23.954], [6.326, 4.919, 24.003], [3.922, 3.177, 21.993], [6.75, 4.975, 18.601], [5.181, 6.67, 23.579], [6.742, 8.32, 18.475], [2.516, 4.921, 22.477], [9.352, 3.103, 19.886], [9.304, 6.669, 19.965], [4.097, 6.66, 19.84], [6.647, 3.17, 22.189], [10.434, 6.67, 23.574], [8.092, 3.168, 18.319], [5.517, 9.999, 18.201], [8.061, 1.429, 20.281], [0.081, 1.448, 20.309], [9.173, 3.169, 21.995], [1.579, 4.791, 18.44], [1.518, 1.44, 18.878], [7.764, 4.921, 22.478], [4.233, 10.1, 19.857], [9.176, 10.169, 21.995], [1.077, 4.921, 24.0], [5.275, 1.405, 19.918], [9.352, 10.208, 19.891], [1.077, 1.419, 24.006], [6.333, 8.422, 24.004], [6.65, 10.169, 22.187], [5.176, 3.171, 23.577], [6.914, 8.268, 16.482], [1.253, 8.502, 16.518], [6.652, 6.672, 22.192], [5.184, 10.169, 23.577], [1.4, 10.171, 22.19], [3.927, 10.167, 21.996], [0.812, 5.063, 16.67], [9.177, 6.672, 21.992], [6.189, 1.387, 16.477], [2.519, 8.422, 22.479], [2.513, 1.421, 22.48], [2.805, 1.441, 20.383], [2.782, 4.865, 20.303], [1.403, 6.672, 22.185], [9.273, 5.2, 14.631], [10.427, 3.169, 23.579], [10.511, 8.208, 19.553], [7.768, 8.421, 22.48], [1.083, 8.419, 24.002], [5.48, 6.614, 18.23], [9.097, 8.315, 14.083], [2.552, 6.657, 18.401], [7.458, 6.646, 14.988], [5.556, 0.467, 12.633], [7.236, 5.019, 16.515], [5.89, 9.106, 10.58], [9.37, 10.018, 16.174], [2.812, 8.484, 20.281], [2.321, 3.705, 11.619], [9.31, 3.973, 16.536], [8.125, 6.647, 18.393], [0.228, 2.952, 18.25], [1.79, 8.039, 12.135], [9.903, 5.631, 10.355], [4.958, 9.861, 15.636], [4.949, 3.562, 15.594], [8.7, 5.543, 12.15], [1.008, 6.822, 14.55]]}, "notes_on_the_results": {"known_limit": "Where our DFT code holds a lanthanide's 4f shell in the core, it uses pslibrary's PAW files with an added f projector. That projector was set by agreement with VASP, so a repeat in VASP isn't wholly independent. "}, "run_times": ["melt and quench of 2 cells with the learned potential PET-MAD, 64 runs (162 atoms): 3,016 to 5,166 s each on 4 vCPUs (AMD EPYC, Intel Xeon).", "r²SCAN relaxation in our DFT code, 126 runs (162 atoms): 286 to 3,027 s each on 16 vCPUs (AMD EPYC, Intel Xeon).", "HSE06 single point in our DFT code, 4 runs (162 atoms): 567 to 840 s each on 16 vCPUs (AMD EPYC)."]}